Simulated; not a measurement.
{"formula": "Na2BaPbCl6", "space_group": "R3", "property": "refractive index and optical absorption", "method": {"name": "r²SCAN with spin–orbit coupling, by independent particles, with the shift that would give HSE06's gap without the coupling, and without excitons, local fields or phonons", "program": "dft", "known_error": "In our tests it missed 15 measured gaps of compounds of Tl, Pb or Bi by 0.4 eV on average, mostly too low, and eight refractive indices were 4% too high."}, "notes": ["Each transition is smeared by 0.1 eV, which limits how well an onset is placed.", "In our tests on five halides of Tl or Pb, HSE06's gap with the coupling was 0.4 to 1.0 eV narrower than the measured one.", "The remaining notes are on the crystal's structure and ground state.", "Without spin–orbit coupling, the gap in r²SCAN+rVV10 of a halide of Tl or Pb is typically about 10% too narrow.", "With spin–orbit coupling a gap in r²SCAN+rVV10 is usually too narrow, so it needn't be nearer the real one than the gap without."], "structure": {"cell": {"a": 7.298, "c": 18.376}, "sites": [["Na", "3a", 0, 0, 0], ["Na", "3a", 0, 0, 0.494], ["Ba", "3a", 0, 0, 0.2146], ["Pb", "3a", 0, 0, 0.7033], ["Cl", "9b", 0.0338, 0.3159, 0.0925], ["Cl", "9b", 0.0232, 0.6128, 0.2617]], "relaxed_in": "r²SCAN+rVV10", "starting_structure": "a calculated one from the Alexandria database"}, "values": {"refractive_index_at_long_wavelengths": 1.78, "electronic_permittivity": 3.17, "refractive_index_at_589_nm": 1.82, "refractive_index_at_589_nm_by_polarisation": {"across c": 1.83, "along c": 1.8}, "birefringence_at_long_wavelengths": 0.029, "birefringence_at_589_nm": 0.033, "abbe_number": 25, "onset_of_direct_absorption_at_1_per_μm_eV": 4.6, "onset_above_band_gap_eV": 0.03, "onset_of_direct_absorption_at_10_per_μm_eV": 4.62, "direct_absorption_at_589_nm_per_μm": 0, "efficiency_of_an_ideal_solar_cell_0.5_μm_thick_by_direct_absorption_percent": 0.0}, "ground_state": {"method": "r²SCAN+rVV10", "program": "dft", "energy_above_hull_meV_per_atom": 64, "magnetic_order": "none"}, "notes_on_the_results": {"notes": ["Every transition is moved up by 0.59 eV, which without the coupling would make the least direct gap 5.22 eV, as in HSE06. The coupling narrows r²SCAN's least direct gap by 0.62 eV, to 4.01 eV, which the shift makes 4.60 eV. It narrows r²SCAN's band gap by 0.62 eV, and the same change turns the 5.19 eV in HSE06 into 4.57 eV.", "All polarisations reach 1 per μm together, at 4.60 eV.", "Up to 12 eV, the mean ε₂, smoothed by 0.1 eV, has 5 peaks, of which the lowest in energy and the most prominent are 2.9 at 4.8 eV, 3.1 at 6.1 eV, 3.9 at 7.3 eV and 3.0 at 9.4 eV.", "Without the coupling, by the same functional and shift, absorption would reach 1 per μm at 5.22 eV, which is 0.03 eV above its band gap of 5.19 eV; the spread between polarisations would be 0.21 eV; the index at 589 nm would be 1.80; the Abbe number would be 30.0; a film's efficiency would be 0.0%."]}, "run_times": {"this_property": ["r²SCAN single point, 2 runs (10 atoms): 10 s (50 k-points) and 19 s (5×5×5 k-mesh) on 4 vCPUs (Intel Xeon).", "r²SCAN single point with band energies, 2 runs (10 atoms, 50 k-points): 17 s (bands at 18 k-points) and 20 s (bands at 42 k-points) on 4 vCPUs (Intel Xeon).", "HSE06 single point with band energies (10 atoms, 25 k-points, bands at 4 k-points): 33 s on 16 vCPUs (Intel Xeon).", "r²SCAN+SOC single point with band energies (10 atoms, 50 k-points, with a search for the band edges over many further k-points): 14 s on 16 vCPUs (Intel Xeon).", "r²SCAN+SOC single point with independent-particle optics (10 atoms, 4×4×4 k-mesh, 12×12×12 k-mesh for the optics, 196 bands): 5.7 min on 16 vCPUs (Intel Xeon).", "r²SCAN single point with independent-particle optics (10 atoms, 4×4×4 k-mesh, 12×12×12 k-mesh for the optics, 98 bands): 80 s on 16 vCPUs (Intel Xeon).", "r²SCAN single point with independent-particle optics (10 atoms, 4×4×4 k-mesh, 98 bands, k·p interpolation between the k-points): 55 s on 4 vCPUs (Intel Xeon).", "Together these used 2.2 vCPU-hours."]}}